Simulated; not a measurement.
{"material": "amorphous B₀.₅Ti₀.₅O₁.₀₇N₀.₄₆ on 4H-SiC", "family": "amorphous insulators on GaN and silicon carbide", "design": {"channel": "4H-SiC", "host": "B", "guest": "Ti", "share": 0.5, "nitrogen": 0.3}, "what": "one periodic stack of amorphous B₀.₅Ti₀.₅O₁.₀₇N₀.₄₆ and 4H-SiC(0001), with two interfaces", "formula": "Ti23B23C120H24N25O55Si120", "method": "Quenched from the melt with the learned potential PET-MAD, and partly relaxed in r²SCAN with the channel's inner planes held. The barriers use this stack's line-up, HSE06 edges for the channel, and dielectric-dependent PBE0 edges for the vibrating glass. The channel is two mirrored halves, whose backs are capped with hydrogen and face each other across a gap.", "check_against_measurements": {"summary": "Barriers for holes were compared with 18 photoemission values from three groups, mostly of simple oxides on GaN. A change of insulator within one group's values was 0.63 eV off, against 1.03 eV for predicting no change, but among the metal oxides alone it was hardly better than predicting no change. Barriers for electrons failed the same check (1.6 eV off, no better than no change), and oxynitrides, the interface's own dipole and the other properties are unchecked.", "properties": {"barrier for holes": {"bar": "missed, with an error in a change of 0.63 eV, where 0.5 was allowed and predicting no change gives 1.03", "least_change_taken_as_resolved": "0.65 eV"}}, "failed": {"barrier for electrons": "an error in a change of 1.63 eV, against a bar of 0.50 and 1.60 for predicting no change"}}, "known_limit": "Against 12 measured cases on GaN and SiC, ten of this method's conduction edges were within about 0.8 eV, as often high as low. MgO's was about 3 eV too low, and that of an oxide of Al and Ti 1.5 eV too high. So a change in the barrier for electrons between insulators was no better than predicting none.", "caveats": ["By our own rule, a cell is partly crystallised if its cations' strongest Bragg peak is over half a perfect crystal's. Glassy ones have 0.15 to 0.4 of it, and some lie between.", "The hybrid's gaps of these glasses can miss those of real films by about 2 eV either way. Silica's is 9.9 eV against a measured 8.9 (Afanas'ev and Stesmans, 2000), and MgO's barriers on GaN are 2.3 eV for holes and 0.1 for electrons, against a measured 1.2 and 2.8 (Supardan and colleagues, 2019)."], "quench_ps": 13.8, "partly_crystallised": false, "strongest_bragg_peak_of_the_cations": 0.131, "barriers_ev": {"electrons": -0.121, "holes": 1.054}, "r2scan_gap_at_one_k_point_ev": 1.911, "largest_force_left_ev_angstrom": 0.166, "structure_from_learned_potential": {"lattice_angstrom": [[9.228, 5.328, 0.0], [-9.228, 5.328, 0.0], [0.0, 0.0, 45.453]], "sites_fractional": [["Si", 0.0105, 0.5069, 0.6056], ["Si", 0.1619, 0.84, 0.6036], ["Si", 0.9987, 0.0079, 0.6013], ["Si", 0.1675, 0.3366, 0.6024], ["Si", 0.334, 0.6726, 0.6016], ["Si", 0.3332, 0.1737, 0.603], ["Si", 0.4971, 0.5044, 0.6046], ["Si", 0.6652, 0.8333, 0.602], ["Si", 0.4946, 0.0023, 0.6042], ["Si", 0.6691, 0.3373, 0.6025], ["Si", 0.8399, 0.6737, 0.6028], ["Si", 0.8232, 0.1582, 0.6006], ["C", 0.167, 0.673, 0.5892], ["C", 0.3307, 0.0041, 0.59], ["C", 0.1684, 0.1717, 0.5882], ["C", 0.3331, 0.5039, 0.5887], ["C", 0.5007, 0.839, 0.5889], ["C", 0.5018, 0.3394, 0.5901], ["C", 0.6671, 0.6657, 0.59], ["C", 0.8298, 0.9979, 0.5871], ["C", 0.6612, 0.1674, 0.5885], ["C", 0.8392, 0.5041, 0.5907], ["C", 0.9998, 0.8399, 0.5882], ["C", 0.9964, 0.3323, 0.5907], ["Si", 0.1661, 0.6677, 0.5478], ["Si", 0.3327, 0.0005, 0.548], ["Si", 0.1673, 0.1675, 0.5471], ["Si", 0.3336, 0.5005, 0.5474], ["Si", 0.5002, 0.8349, 0.5475], ["Si", 0.5002, 0.3347, 0.5479], ["Si", 0.6665, 0.6659, 0.5479], ["Si", 0.8325, 0.9991, 0.5466], ["Si", 0.665, 0.1663, 0.5473], ["Si", 0.835, 0.5008, 0.5482], ["Si", 0.0001, 0.8344, 0.5472], ["Si", 0.9994, 0.3336, 0.5481], ["C", 0.1667, 0.5, 0.5338], ["C", 0.3333, 0.8333, 0.5338], ["C", 0.1667, 1.0, 0.5338], ["C", 0.3333, 0.3333, 0.5338], ["C", 0.5, 0.6667, 0.5338], ["C", 0.5, 0.1667, 0.5338], ["C", 0.6667, 0.5, 0.5338], ["C", 0.8333, 0.8333, 0.5338], ["C", 0.6667, 1.0, 0.5338], ["C", 0.8333, 0.3333, 0.5338], ["C", 0.0, 0.6667, 0.5338], ["C", 0.0, 0.1667, 0.5338], ["Si", 0.1667, 0.5, 0.4921], ["Si", 0.3333, 0.8333, 0.4921], ["Si", 0.1667, 1.0, 0.4921], ["Si", 0.3333, 0.3333, 0.4921], ["Si", 0.5, 0.6667, 0.4921], ["Si", 0.5, 0.1667, 0.4921], ["Si", 0.6667, 0.5, 0.4921], ["Si", 0.8333, 0.8333, 0.4921], ["Si", 0.6667, 1.0, 0.4921], ["Si", 0.8333, 0.3333, 0.4921], ["Si", 0.0, 0.6667, 0.4921], ["Si", 0.0, 0.1667, 0.4921], ["C", 0.1667, 0.6667, 0.4783], ["C", 0.3333, 0.0, 0.4783], ["C", 0.1667, 0.1667, 0.4783], ["C", 0.3333, 0.5, 0.4783], ["C", 0.5, 0.8333, 0.4783], ["C", 0.5, 0.3333, 0.4783], ["C", 0.6667, 0.6667, 0.4783], ["C", 0.8333, 0.0, 0.4783], ["C", 0.6667, 0.1667, 0.4783], ["C", 0.8333, 0.5, 0.4783], ["C", 0.0, 0.8333, 0.4783], ["C", 0.0, 0.3333, 0.4783], ["Si", 0.1667, 0.6667, 0.4367], ["Si", 0.3333, 0.0, 0.4367], ["Si", 0.1667, 0.1667, 0.4367], ["Si", 0.3333, 0.5, 0.4367], ["Si", 0.5, 0.8333, 0.4367], ["Si", 0.5, 0.3333, 0.4367], ["Si", 0.6667, 0.6667, 0.4367], ["Si", 0.8333, 0.0, 0.4367], ["Si", 0.6667, 0.1667, 0.4367], ["Si", 0.8333, 0.5, 0.4367], ["Si", 0.0, 0.8333, 0.4367], ["Si", 0.0, 0.3333, 0.4367], ["C", 1.0, 0.5, 0.423], ["C", 0.1667, 0.8333, 0.423], ["C", 0.0, 0.0, 0.423], ["C", 0.1667, 0.3333, 0.423], ["C", 0.3333, 0.6667, 0.423], ["C", 0.3333, 0.1667, 0.423], ["C", 0.5, 0.5, 0.423], ["C", 0.6667, 0.8333, 0.423], ["C", 0.5, 1.0, 0.423], ["C", 0.6667, 0.3333, 0.423], ["C", 0.8333, 0.6667, 0.423], ["C", 0.8333, 0.1667, 0.423], ["Si", 1.0, 0.5, 0.3813], ["Si", 0.1667, 0.8333, 0.3813], ["Si", 0.0, 0.0, 0.3813], ["Si", 0.1667, 0.3333, 0.3813], ["Si", 0.3333, 0.6667, 0.3813], ["Si", 0.3333, 0.1667, 0.3813], ["Si", 0.5, 0.5, 0.3813], ["Si", 0.6667, 0.8333, 0.3813], ["Si", 0.5, 1.0, 0.3813], ["Si", 0.6667, 0.3333, 0.3813], ["Si", 0.8333, 0.6667, 0.3813], ["Si", 0.8333, 0.1667, 0.3813], ["C", 0.1667, 0.6667, 0.3675], ["C", 0.3333, 0.0, 0.3675], ["C", 0.1667, 0.1667, 0.3675], ["C", 0.3333, 0.5, 0.3675], ["C", 0.5, 0.8333, 0.3675], ["C", 0.5, 0.3333, 0.3675], ["C", 0.6667, 0.6667, 0.3675], ["C", 0.8333, 0.0, 0.3675], ["C", 0.6667, 0.1667, 0.3675], ["C", 0.8333, 0.5, 0.3675], ["C", 0.0, 0.8333, 0.3675], ["C", 0.0, 0.3333, 0.3675], ["H", 0.1667, 0.6667, 0.3439], ["H", 0.3333, 0.0, 0.3439], ["H", 0.1667, 0.1667, 0.3439], ["H", 0.3333, 0.5, 0.3439], ["H", 0.5, 0.8333, 0.3439], ["H", 0.5, 0.3333, 0.3439], ["H", 0.6667, 0.6667, 0.3439], ["H", 0.8333, 0.0, 0.3439], ["H", 0.6667, 0.1667, 0.3439], ["H", 0.8333, 0.5, 0.3439], ["H", 0.0, 0.8333, 0.3439], ["H", 0.0, 0.3333, 0.3439], ["Si", 0.9976, 0.4996, 0.0007], ["Si", 0.168, 0.8379, 0.9975], ["Si", 0.9952, 0.999, 0.9997], ["Si", 0.1644, 0.3383, 0.9986], ["Si", 0.3332, 0.6703, 0.9999], ["Si", 0.3378, 0.1757, 0.9982], ["Si", 0.4979, 0.5034, 0.0], ["Si", 0.6665, 0.8333, 0.0009], ["Si", 0.5052, 0.0043, 0.9993], ["Si", 0.6598, 0.332, 0.0012], ["Si", 0.8322, 0.665, 0.0015], ["Si", 0.8261, 0.1652, 0.0008], ["C", 0.1657, 0.6698, 0.013], ["C", 0.3351, 0.0038, 0.0114], ["C", 0.1654, 0.1684, 0.0115], ["C", 0.3312, 0.5025, 0.014], ["C", 0.5004, 0.8355, 0.0136], ["C", 0.4986, 0.338, 0.0148], ["C", 0.6668, 0.6671, 0.0141], ["C", 0.8316, 0.0009, 0.0142], ["C", 0.6643, 0.1691, 0.0151], ["C", 0.8305, 0.498, 0.0143], ["C", 0.0007, 0.8345, 0.0133], ["C", 0.9966, 0.3325, 0.0132], ["Si", 0.1667, 0.6677, 0.055], ["Si", 0.3336, 0.0007, 0.0544], ["Si", 0.1667, 0.1672, 0.0544], ["Si", 0.3328, 0.5002, 0.0553], ["Si", 0.5, 0.8337, 0.0553], ["Si", 0.4994, 0.334, 0.0557], ["Si", 0.6666, 0.6664, 0.0557], ["Si", 0.8331, 0.0001, 0.0556], ["Si", 0.666, 0.167, 0.0559], ["Si", 0.8327, 0.4994, 0.0558], ["Si", 0.0007, 0.8337, 0.0552], ["Si", 0.9997, 0.3333, 0.0552], ["C", 0.1667, 0.5, 0.0691], ["C", 0.3333, 0.8333, 0.0691], ["C", 0.1667, 1.0, 0.0691], ["C", 0.3333, 0.3333, 0.0691], ["C", 0.5, 0.6667, 0.0691], ["C", 0.5, 0.1667, 0.0691], ["C", 0.6667, 0.5, 0.0691], ["C", 0.8333, 0.8333, 0.0691], ["C", 0.6667, 1.0, 0.0691], ["C", 0.8333, 0.3333, 0.0691], ["C", 0.0, 0.6667, 0.0691], ["C", 0.0, 0.1667, 0.0691], ["Si", 0.1667, 0.5, 0.1108], ["Si", 0.3333, 0.8333, 0.1108], ["Si", 0.1667, 1.0, 0.1108], ["Si", 0.3333, 0.3333, 0.1108], ["Si", 0.5, 0.6667, 0.1108], ["Si", 0.5, 0.1667, 0.1108], ["Si", 0.6667, 0.5, 0.1108], ["Si", 0.8333, 0.8333, 0.1108], ["Si", 0.6667, 1.0, 0.1108], ["Si", 0.8333, 0.3333, 0.1108], ["Si", 0.0, 0.6667, 0.1108], ["Si", 0.0, 0.1667, 0.1108], ["C", 0.1667, 0.6667, 0.1247], ["C", 0.3333, 0.0, 0.1247], ["C", 0.1667, 0.1667, 0.1247], ["C", 0.3333, 0.5, 0.1247], ["C", 0.5, 0.8333, 0.1247], ["C", 0.5, 0.3333, 0.1247], ["C", 0.6667, 0.6667, 0.1247], ["C", 0.8333, 0.0, 0.1247], ["C", 0.6667, 0.1667, 0.1247], ["C", 0.8333, 0.5, 0.1247], ["C", 0.0, 0.8333, 0.1247], ["C", 0.0, 0.3333, 0.1247], ["Si", 0.1667, 0.6667, 0.1662], ["Si", 0.3333, 0.0, 0.1662], ["Si", 0.1667, 0.1667, 0.1662], ["Si", 0.3333, 0.5, 0.1662], ["Si", 0.5, 0.8333, 0.1662], ["Si", 0.5, 0.3333, 0.1662], ["Si", 0.6667, 0.6667, 0.1662], ["Si", 0.8333, 0.0, 0.1662], ["Si", 0.6667, 0.1667, 0.1662], ["Si", 0.8333, 0.5, 0.1662], ["Si", 0.0, 0.8333, 0.1662], ["Si", 0.0, 0.3333, 0.1662], ["C", 1.0, 0.5, 0.1799], ["C", 0.1667, 0.8333, 0.1799], ["C", 0.0, 0.0, 0.1799], ["C", 0.1667, 0.3333, 0.1799], ["C", 0.3333, 0.6667, 0.1799], ["C", 0.3333, 0.1667, 0.1799], ["C", 0.5, 0.5, 0.1799], ["C", 0.6667, 0.8333, 0.1799], ["C", 0.5, 1.0, 0.1799], ["C", 0.6667, 0.3333, 0.1799], ["C", 0.8333, 0.6667, 0.1799], ["C", 0.8333, 0.1667, 0.1799], ["Si", 1.0, 0.5, 0.2216], ["Si", 0.1667, 0.8333, 0.2216], ["Si", 0.0, 0.0, 0.2216], ["Si", 0.1667, 0.3333, 0.2216], ["Si", 0.3333, 0.6667, 0.2216], ["Si", 0.3333, 0.1667, 0.2216], ["Si", 0.5, 0.5, 0.2216], ["Si", 0.6667, 0.8333, 0.2216], ["Si", 0.5, 1.0, 0.2216], ["Si", 0.6667, 0.3333, 0.2216], ["Si", 0.8333, 0.6667, 0.2216], ["Si", 0.8333, 0.1667, 0.2216], ["C", 0.1667, 0.6667, 0.2355], ["C", 0.3333, 0.0, 0.2355], ["C", 0.1667, 0.1667, 0.2355], ["C", 0.3333, 0.5, 0.2355], ["C", 0.5, 0.8333, 0.2355], ["C", 0.5, 0.3333, 0.2355], ["C", 0.6667, 0.6667, 0.2355], ["C", 0.8333, 0.0, 0.2355], ["C", 0.6667, 0.1667, 0.2355], ["C", 0.8333, 0.5, 0.2355], ["C", 0.0, 0.8333, 0.2355], ["C", 0.0, 0.3333, 0.2355], ["H", 0.1667, 0.6667, 0.259], ["H", 0.3333, 0.0, 0.259], ["H", 0.1667, 0.1667, 0.259], ["H", 0.3333, 0.5, 0.259], ["H", 0.5, 0.8333, 0.259], ["H", 0.5, 0.3333, 0.259], ["H", 0.6667, 0.6667, 0.259], ["H", 0.8333, 0.0, 0.259], ["H", 0.6667, 0.1667, 0.259], ["H", 0.8333, 0.5, 0.259], ["H", 0.0, 0.8333, 0.259], ["H", 0.0, 0.3333, 0.259], ["O", 0.175, 0.3359, 0.6384], ["O", 0.9288, 0.9233, 0.7741], ["O", 0.6797, 0.8883, 0.7451], ["O", 0.7982, 0.1506, 0.7361], ["N", 0.1109, 0.6435, 0.9087], ["B", 0.9955, 0.7903, 0.6545], ["O", 0.5932, 0.5879, 0.749], ["O", 0.7817, 0.1096, 0.6354], ["O", 0.402, 0.5822, 0.6957], ["O", 0.6707, 0.3285, 0.8548], ["O", 0.5302, 0.3237, 0.9195], ["B", 0.2923, 0.9708, 0.8276], ["N", 0.1418, 0.8499, 0.6417], ["O", 0.2976, 0.3703, 0.7627], ["B", 0.9512, 0.4487, 0.6677], ["O", 0.5606, 0.8564, 0.692], ["Ti", 0.4585, 0.5148, 0.7793], ["B", 0.0032, 0.6432, 0.7432], ["Ti", 0.8621, 0.0528, 0.7594], ["N", 0.1913, 0.1954, 0.9097], ["B", 0.9483, 0.1044, 0.8191], ["O", 0.8706, 0.6959, 0.6385], ["O", 0.8757, 0.6228, 0.741], ["O", 0.1278, 0.6603, 0.7448], ["N", 0.0747, 0.1018, 0.7398], ["O", 0.6411, 0.3234, 0.9648], ["O", 0.6746, 0.756, 0.9135], ["O", 0.527, 0.4146, 0.8009], ["B", 0.2541, 0.5347, 0.8594], ["Ti", 0.0931, 0.023, 0.7011], ["O", 0.7242, 0.6018, 0.8849], ["O", 0.8697, 0.3095, 0.8358], ["Ti", 0.6082, 0.4097, 0.8836], ["B", 0.7026, 0.7175, 0.886], ["N", 0.949, 0.2005, 0.9015], ["Ti", 0.9545, 0.1393, 0.6646], ["Ti", 0.3156, 0.3248, 0.6628], ["O", 0.1614, 0.9661, 0.8286], ["O", 0.3796, 0.3257, 0.7048], ["B", 0.3141, 0.3349, 0.8602], ["O", 0.5893, 0.1366, 0.6945], ["O", 0.4747, 0.5057, 0.6413], ["O", 0.3232, 0.8797, 0.8413], ["Ti", 0.5576, 0.7045, 0.7263], ["Ti", 0.3507, 0.9867, 0.765], ["N", 0.4909, 0.5162, 0.962], ["O", 0.3934, 0.0735, 0.8067], ["O", 0.9656, 0.8257, 0.9144], ["O", 0.1338, 0.4207, 0.7201], ["Ti", 0.8417, 0.8178, 0.9419], ["Ti", 0.2099, 0.3035, 0.7273], ["B", 0.0589, 0.9876, 0.7607], ["B", 0.8152, 0.3678, 0.8553], ["B", 0.3956, 0.7243, 0.7775], ["O", 0.6225, 0.9239, 0.8357], ["Ti", 0.7027, 0.2009, 0.6604], ["N", 0.9916, 0.5124, 0.962], ["O", 0.797, 0.1486, 0.9654], ["O", 0.6768, 0.3302, 0.6386], ["B", 0.812, 0.1521, 0.9091], ["O", 0.7087, 0.7094, 0.6941], ["N", 0.332, 0.681, 0.6393], ["B", 0.8177, 0.2379, 0.8089], ["N", 0.3372, 0.6769, 0.9616], ["N", 0.6779, 0.0998, 0.9177], ["O", 0.4551, 0.4135, 0.8686], ["B", 0.067, 0.1977, 0.9063], ["N", 0.3928, 0.6787, 0.7474], ["O", 0.4816, 0.0096, 0.6407], ["N", 0.4277, 0.6533, 0.8006], ["B", 0.1974, 0.6384, 0.6552], ["B", 0.2294, 0.1136, 0.8886], ["B", 0.0446, 0.5505, 0.8828], ["O", 0.8954, 0.4669, 0.8776], ["O", 0.6677, 0.8183, 0.9646], ["Ti", 0.4967, 0.6628, 0.9413], ["O", 0.6468, 0.8099, 0.6375], ["Ti", 0.4695, 0.213, 0.7134], ["N", 0.8762, 0.1489, 0.7973], ["O", 0.4504, 0.955, 0.736], ["N", 0.4686, 0.1943, 0.7548], ["Ti", 0.6272, 0.0079, 0.7203], ["O", 0.1684, 0.8447, 0.9608], ["N", 0.3704, 0.2162, 0.9611], ["O", 0.3728, 0.8353, 0.7866], ["O", 0.9674, 0.9743, 0.9638], ["O", 0.2368, 0.9947, 0.8963], ["N", 0.0542, 0.5314, 0.6435], ["Ti", 0.1379, 0.829, 0.9202], ["O", 0.7116, 0.7913, 0.8616], ["Ti", 0.2494, 0.6144, 0.717], ["N", 0.1372, 0.2039, 0.6852], ["Ti", 0.4323, 0.7922, 0.8302], ["O", 0.9906, 0.0296, 0.6362], ["B", 0.8381, 0.8386, 0.6881], ["O", 0.237, 0.4003, 0.8535], ["N", 0.8681, 0.984, 0.6896], ["B", 0.6681, 0.0888, 0.9489], ["Ti", 0.3099, 0.3432, 0.9408], ["O", 0.6402, 0.4008, 0.7035], ["N", 0.2512, 0.1769, 0.8589], ["O", 0.0915, 0.1421, 0.8168], ["O", 0.8762, 0.0164, 0.8426], ["B", 0.5158, 0.2838, 0.9489], ["B", 0.1624, 0.0931, 0.8346], ["O", 0.3832, 0.6609, 0.8595], ["Ti", 0.3065, 0.9155, 0.6692], ["N", 0.2879, 0.0383, 0.696], ["B", 0.9186, 0.5826, 0.9574], ["N", 0.8448, 0.6547, 0.9621], ["O", 0.1604, 0.9426, 0.7613], ["Ti", 0.1843, 0.5428, 0.9394], ["O", 0.1268, 0.5347, 0.8619], ["N", 0.2282, 0.7136, 0.6838], ["O", 0.332, 0.5234, 0.9177], ["N", 0.8941, 0.2975, 0.6729], ["N", 0.1676, 0.3606, 0.9607], ["O", 0.9133, 0.53, 0.6854], ["B", 0.7349, 0.9132, 0.8471], ["O", 0.716, 0.2578, 0.7942], ["Ti", 0.5447, 0.2579, 0.7933], ["Ti", 0.4957, 0.7096, 0.6629], ["Ti", 0.7878, 0.5734, 0.7023], ["O", 0.5346, 0.0176, 0.9635], ["O", 0.3373, 0.1995, 0.6392], ["N", 0.9662, 0.8213, 0.6841]]}, "structure_after_r2scan": {"lattice_angstrom": [[9.228, 5.328, 0.0], [-9.228, 5.328, 0.0], [0.0, 0.0, 45.453]], "sites_fractional": [["Si", 0.009, 0.5035, 0.6055], ["Si", 0.1654, 0.8374, 0.6033], ["Si", 0.999, 0.0068, 0.6017], ["Si", 0.1678, 0.3345, 0.602], ["Si", 0.3342, 0.6697, 0.6007], ["Si", 0.3346, 0.1728, 0.6041], ["Si", 0.5007, 0.5025, 0.603], ["Si", 0.6638, 0.8306, 0.6024], ["Si", 0.4964, 0.9997, 0.6037], ["Si", 0.6704, 0.335, 0.6032], ["Si", 0.8428, 0.6742, 0.6036], ["Si", 0.826, 0.1591, 0.6013], ["C", 0.1667, 0.6698, 0.589], ["C", 0.3328, 0.0038, 0.5901], ["C", 0.1689, 0.1697, 0.5885], ["C", 0.3341, 0.5016, 0.5883], ["C", 0.5009, 0.8365, 0.5885], ["C", 0.5033, 0.3366, 0.59], ["C", 0.6704, 0.6665, 0.5899], ["C", 0.8294, 0.9967, 0.5879], ["C", 0.6634, 0.1662, 0.5889], ["C", 0.8393, 0.5034, 0.5911], ["C", 0.0023, 0.84, 0.5886], ["C", 0.9976, 0.3315, 0.5903], ["Si", 0.166, 0.667, 0.5476], ["Si", 0.333, 0.0007, 0.5481], ["Si", 0.1674, 0.1669, 0.5474], ["Si", 0.3335, 0.4999, 0.5472], ["Si", 0.5003, 0.8344, 0.5473], ["Si", 0.5006, 0.3338, 0.548], ["Si", 0.6676, 0.6663, 0.5479], ["Si", 0.8322, 0.9988, 0.547], ["Si", 0.6654, 0.166, 0.5475], ["Si", 0.8349, 0.5007, 0.5484], ["Si", 0.0006, 0.8347, 0.5474], ["Si", 0.9994, 0.3332, 0.548], ["C", 0.1667, 0.5, 0.5338], ["C", 0.3333, 0.8333, 0.5338], ["C", 0.1667, 1.0, 0.5338], ["C", 0.3333, 0.3333, 0.5338], ["C", 0.5, 0.6667, 0.5338], ["C", 0.5, 0.1667, 0.5338], ["C", 0.6667, 0.5, 0.5338], ["C", 0.8333, 0.8333, 0.5338], ["C", 0.6667, 1.0, 0.5338], ["C", 0.8333, 0.3333, 0.5338], ["C", 0.0, 0.6667, 0.5338], ["C", 0.0, 0.1667, 0.5338], ["Si", 0.1667, 0.5, 0.4921], ["Si", 0.3333, 0.8333, 0.4921], ["Si", 0.1667, 1.0, 0.4921], ["Si", 0.3333, 0.3333, 0.4921], ["Si", 0.5, 0.6667, 0.4921], ["Si", 0.5, 0.1667, 0.4921], ["Si", 0.6667, 0.5, 0.4921], ["Si", 0.8333, 0.8333, 0.4921], ["Si", 0.6667, 1.0, 0.4921], ["Si", 0.8333, 0.3333, 0.4921], ["Si", 0.0, 0.6667, 0.4921], ["Si", 0.0, 0.1667, 0.4921], ["C", 0.1667, 0.6667, 0.4783], ["C", 0.3333, 0.0, 0.4783], ["C", 0.1667, 0.1667, 0.4783], ["C", 0.3333, 0.5, 0.4783], ["C", 0.5, 0.8333, 0.4783], ["C", 0.5, 0.3333, 0.4783], ["C", 0.6667, 0.6667, 0.4783], ["C", 0.8333, 0.0, 0.4783], ["C", 0.6667, 0.1667, 0.4783], ["C", 0.8333, 0.5, 0.4783], ["C", 0.0, 0.8333, 0.4783], ["C", 0.0, 0.3333, 0.4783], ["Si", 0.1667, 0.6667, 0.4367], ["Si", 0.3333, 0.0, 0.4367], ["Si", 0.1667, 0.1667, 0.4367], ["Si", 0.3333, 0.5, 0.4367], ["Si", 0.5, 0.8333, 0.4367], ["Si", 0.5, 0.3333, 0.4367], ["Si", 0.6667, 0.6667, 0.4367], ["Si", 0.8333, 0.0, 0.4367], ["Si", 0.6667, 0.1667, 0.4367], ["Si", 0.8333, 0.5, 0.4367], ["Si", 0.0, 0.8333, 0.4367], ["Si", 0.0, 0.3333, 0.4367], ["C", 1.0, 0.5, 0.423], ["C", 0.1667, 0.8333, 0.423], ["C", 0.0, 0.0, 0.423], ["C", 0.1667, 0.3333, 0.423], ["C", 0.3333, 0.6667, 0.423], ["C", 0.3333, 0.1667, 0.423], ["C", 0.5, 0.5, 0.423], ["C", 0.6667, 0.8333, 0.423], ["C", 0.5, 1.0, 0.423], ["C", 0.6667, 0.3333, 0.423], ["C", 0.8333, 0.6667, 0.423], ["C", 0.8333, 0.1667, 0.423], ["Si", 1.0, 0.5, 0.3813], ["Si", 0.1667, 0.8333, 0.3813], ["Si", 0.0, 0.0, 0.3813], ["Si", 0.1667, 0.3333, 0.3813], ["Si", 0.3333, 0.6667, 0.3813], ["Si", 0.3333, 0.1667, 0.3813], ["Si", 0.5, 0.5, 0.3813], ["Si", 0.6667, 0.8333, 0.3813], ["Si", 0.5, 1.0, 0.3813], ["Si", 0.6667, 0.3333, 0.3813], ["Si", 0.8333, 0.6667, 0.3813], ["Si", 0.8333, 0.1667, 0.3813], ["C", 0.1667, 0.6667, 0.3675], ["C", 0.3333, 0.0, 0.3675], ["C", 0.1667, 0.1667, 0.3675], ["C", 0.3333, 0.5, 0.3675], ["C", 0.5, 0.8333, 0.3675], ["C", 0.5, 0.3333, 0.3675], ["C", 0.6667, 0.6667, 0.3675], ["C", 0.8333, 0.0, 0.3675], ["C", 0.6667, 0.1667, 0.3675], ["C", 0.8333, 0.5, 0.3675], ["C", 0.0, 0.8333, 0.3675], ["C", 0.0, 0.3333, 0.3675], ["H", 0.1667, 0.6667, 0.3439], ["H", 0.3333, 0.0, 0.3439], ["H", 0.1667, 0.1667, 0.3439], ["H", 0.3333, 0.5, 0.3439], ["H", 0.5, 0.8333, 0.3439], ["H", 0.5, 0.3333, 0.3439], ["H", 0.6667, 0.6667, 0.3439], ["H", 0.8333, 0.0, 0.3439], ["H", 0.6667, 0.1667, 0.3439], ["H", 0.8333, 0.5, 0.3439], ["H", 0.0, 0.8333, 0.3439], ["H", 0.0, 0.3333, 0.3439], ["Si", 0.9979, 0.4967, 0.0007], ["Si", 0.1686, 0.8334, 0.9982], ["Si", 0.9953, 0.9945, 0.9998], ["Si", 0.1639, 0.3325, 0.9989], ["Si", 0.3342, 0.6661, 0.9997], ["Si", 0.3378, 0.1708, 0.9987], ["Si", 0.4979, 0.4981, 0.0004], ["Si", 0.6669, 0.8292, 0.0], ["Si", 0.505, 0.001, 0.9998], ["Si", 0.6602, 0.3283, 0.0015], ["Si", 0.8324, 0.6617, 0.0017], ["Si", 0.8258, 0.162, 0.0006], ["C", 0.1667, 0.6661, 0.0131], ["C", 0.3351, 0.0001, 0.0119], ["C", 0.1652, 0.164, 0.0119], ["C", 0.3311, 0.4984, 0.014], ["C", 0.5012, 0.8323, 0.0133], ["C", 0.4989, 0.334, 0.0151], ["C", 0.6667, 0.6641, 0.0141], ["C", 0.8315, 0.9977, 0.0138], ["C", 0.6647, 0.166, 0.0153], ["C", 0.8305, 0.4948, 0.0145], ["C", 0.0011, 0.8311, 0.0136], ["C", 0.9966, 0.3293, 0.0131], ["Si", 0.167, 0.6669, 0.055], ["Si", 0.3337, 0.0001, 0.0545], ["Si", 0.1666, 0.1663, 0.0545], ["Si", 0.3328, 0.4995, 0.0552], ["Si", 0.5002, 0.8331, 0.0551], ["Si", 0.4996, 0.3336, 0.0558], ["Si", 0.6665, 0.666, 0.0556], ["Si", 0.8327, 0.9994, 0.0553], ["Si", 0.6661, 0.1665, 0.056], ["Si", 0.8325, 0.4987, 0.0558], ["Si", 0.0007, 0.8331, 0.0552], ["Si", 0.9995, 0.3326, 0.0551], ["C", 0.1667, 0.5, 0.0691], ["C", 0.3333, 0.8333, 0.0691], ["C", 0.1667, 1.0, 0.0691], ["C", 0.3333, 0.3333, 0.0691], ["C", 0.5, 0.6667, 0.0691], ["C", 0.5, 0.1667, 0.0691], ["C", 0.6667, 0.5, 0.0691], ["C", 0.8333, 0.8333, 0.0691], ["C", 0.6667, 1.0, 0.0691], ["C", 0.8333, 0.3333, 0.0691], ["C", 0.0, 0.6667, 0.0691], ["C", 0.0, 0.1667, 0.0691], ["Si", 0.1667, 0.5, 0.1108], ["Si", 0.3333, 0.8333, 0.1108], ["Si", 0.1667, 1.0, 0.1108], ["Si", 0.3333, 0.3333, 0.1108], ["Si", 0.5, 0.6667, 0.1108], ["Si", 0.5, 0.1667, 0.1108], ["Si", 0.6667, 0.5, 0.1108], ["Si", 0.8333, 0.8333, 0.1108], ["Si", 0.6667, 1.0, 0.1108], ["Si", 0.8333, 0.3333, 0.1108], ["Si", 0.0, 0.6667, 0.1108], ["Si", 0.0, 0.1667, 0.1108], ["C", 0.1667, 0.6667, 0.1247], ["C", 0.3333, 0.0, 0.1247], ["C", 0.1667, 0.1667, 0.1247], ["C", 0.3333, 0.5, 0.1247], ["C", 0.5, 0.8333, 0.1247], ["C", 0.5, 0.3333, 0.1247], ["C", 0.6667, 0.6667, 0.1247], ["C", 0.8333, 0.0, 0.1247], ["C", 0.6667, 0.1667, 0.1247], ["C", 0.8333, 0.5, 0.1247], ["C", 0.0, 0.8333, 0.1247], ["C", 0.0, 0.3333, 0.1247], ["Si", 0.1667, 0.6667, 0.1662], ["Si", 0.3333, 0.0, 0.1662], ["Si", 0.1667, 0.1667, 0.1662], ["Si", 0.3333, 0.5, 0.1662], ["Si", 0.5, 0.8333, 0.1662], ["Si", 0.5, 0.3333, 0.1662], ["Si", 0.6667, 0.6667, 0.1662], ["Si", 0.8333, 0.0, 0.1662], ["Si", 0.6667, 0.1667, 0.1662], ["Si", 0.8333, 0.5, 0.1662], ["Si", 0.0, 0.8333, 0.1662], ["Si", 0.0, 0.3333, 0.1662], ["C", 1.0, 0.5, 0.1799], ["C", 0.1667, 0.8333, 0.1799], ["C", 0.0, 0.0, 0.1799], ["C", 0.1667, 0.3333, 0.1799], ["C", 0.3333, 0.6667, 0.1799], ["C", 0.3333, 0.1667, 0.1799], ["C", 0.5, 0.5, 0.1799], ["C", 0.6667, 0.8333, 0.1799], ["C", 0.5, 1.0, 0.1799], ["C", 0.6667, 0.3333, 0.1799], ["C", 0.8333, 0.6667, 0.1799], ["C", 0.8333, 0.1667, 0.1799], ["Si", 1.0, 0.5, 0.2216], ["Si", 0.1667, 0.8333, 0.2216], ["Si", 0.0, 0.0, 0.2216], ["Si", 0.1667, 0.3333, 0.2216], ["Si", 0.3333, 0.6667, 0.2216], ["Si", 0.3333, 0.1667, 0.2216], ["Si", 0.5, 0.5, 0.2216], ["Si", 0.6667, 0.8333, 0.2216], ["Si", 0.5, 1.0, 0.2216], ["Si", 0.6667, 0.3333, 0.2216], ["Si", 0.8333, 0.6667, 0.2216], ["Si", 0.8333, 0.1667, 0.2216], ["C", 0.1667, 0.6667, 0.2355], ["C", 0.3333, 0.0, 0.2355], ["C", 0.1667, 0.1667, 0.2355], ["C", 0.3333, 0.5, 0.2355], ["C", 0.5, 0.8333, 0.2355], ["C", 0.5, 0.3333, 0.2355], ["C", 0.6667, 0.6667, 0.2355], ["C", 0.8333, 0.0, 0.2355], ["C", 0.6667, 0.1667, 0.2355], ["C", 0.8333, 0.5, 0.2355], ["C", 0.0, 0.8333, 0.2355], ["C", 0.0, 0.3333, 0.2355], ["H", 0.1667, 0.6667, 0.259], ["H", 0.3333, 0.0, 0.259], ["H", 0.1667, 0.1667, 0.259], ["H", 0.3333, 0.5, 0.259], ["H", 0.5, 0.8333, 0.259], ["H", 0.5, 0.3333, 0.259], ["H", 0.6667, 0.6667, 0.259], ["H", 0.8333, 0.0, 0.259], ["H", 0.6667, 0.1667, 0.259], ["H", 0.8333, 0.5, 0.259], ["H", 0.0, 0.8333, 0.259], ["H", 0.0, 0.3333, 0.259], ["O", 0.1749, 0.3351, 0.6383], ["O", 0.9623, 0.8837, 0.7749], ["O", 0.7109, 0.8471, 0.7479], ["O", 0.8266, 0.1089, 0.7389], ["N", 0.1285, 0.6282, 0.9083], ["B", 0.0083, 0.7945, 0.6542], ["O", 0.6245, 0.5299, 0.7431], ["O", 0.7956, 0.1237, 0.6369], ["O", 0.3705, 0.5004, 0.6883], ["O", 0.6985, 0.2894, 0.8582], ["O", 0.5272, 0.2871, 0.919], ["B", 0.3402, 0.9298, 0.828], ["N", 0.1522, 0.8396, 0.6418], ["O", 0.3188, 0.3291, 0.7678], ["B", 0.9548, 0.4509, 0.6692], ["O", 0.5533, 0.7741, 0.6963], ["Ti", 0.5008, 0.4669, 0.7774], ["B", 0.034, 0.6054, 0.7448], ["Ti", 0.8933, 0.0121, 0.7627], ["N", 0.1973, 0.1688, 0.9097], ["B", 0.9928, 0.0606, 0.8204], ["O", 0.8797, 0.7022, 0.6392], ["O", 0.9007, 0.5679, 0.7441], ["O", 0.1647, 0.64, 0.7459], ["N", 0.0952, 0.0633, 0.7405], ["O", 0.6407, 0.3165, 0.9652], ["O", 0.682, 0.7208, 0.9131], ["O", 0.5712, 0.3699, 0.7989], ["B", 0.2797, 0.5025, 0.8596], ["Ti", 0.1507, 0.0239, 0.7], ["O", 0.7386, 0.5539, 0.8909], ["O", 0.8966, 0.2643, 0.8391], ["Ti", 0.6171, 0.3669, 0.8837], ["B", 0.7226, 0.6733, 0.8881], ["N", 0.9217, 0.0912, 0.9028], ["Ti", 0.9527, 0.126, 0.6665], ["Ti", 0.3031, 0.3237, 0.6637], ["O", 0.2151, 0.9339, 0.832], ["O", 0.3694, 0.2541, 0.7125], ["B", 0.3363, 0.3056, 0.8601], ["O", 0.6141, 0.0871, 0.695], ["O", 0.4853, 0.5064, 0.6395], ["O", 0.3727, 0.8378, 0.8408], ["Ti", 0.5961, 0.6805, 0.7284], ["Ti", 0.3825, 0.9276, 0.7637], ["N", 0.4894, 0.5028, 0.9622], ["O", 0.4348, 0.0257, 0.8058], ["O", 0.9775, 0.8089, 0.9151], ["O", 0.1474, 0.3898, 0.7257], ["Ti", 0.8512, 0.8118, 0.9409], ["Ti", 0.2244, 0.2711, 0.7331], ["B", 0.0919, 0.9499, 0.7604], ["B", 0.843, 0.3289, 0.8576], ["B", 0.4336, 0.6718, 0.776], ["O", 0.6702, 0.881, 0.8357], ["Ti", 0.7175, 0.2091, 0.6633], ["N", 0.992, 0.5076, 0.9622], ["O", 0.7954, 0.1452, 0.9653], ["O", 0.6813, 0.3258, 0.6392], ["B", 0.7965, 0.0823, 0.9098], ["O", 0.75, 0.6928, 0.6979], ["N", 0.3312, 0.6742, 0.6387], ["B", 0.8531, 0.1941, 0.8119], ["N", 0.3409, 0.6665, 0.9613], ["N", 0.6726, 0.0678, 0.9182], ["O", 0.4811, 0.3914, 0.8653], ["B", 0.0581, 0.1331, 0.9063], ["N", 0.4164, 0.6199, 0.7463], ["O", 0.482, 0.9959, 0.6401], ["N", 0.4918, 0.6178, 0.7979], ["B", 0.1955, 0.6145, 0.6552], ["B", 0.251, 0.0923, 0.8906], ["B", 0.0737, 0.5312, 0.8827], ["O", 0.9274, 0.435, 0.8783], ["O", 0.6673, 0.8079, 0.9637], ["Ti", 0.5002, 0.647, 0.9406], ["O", 0.6365, 0.8037, 0.638], ["Ti", 0.4859, 0.166, 0.7142], ["N", 0.9179, 0.11, 0.8004], ["O", 0.4797, 0.9035, 0.7355], ["N", 0.5058, 0.1444, 0.7545], ["Ti", 0.6782, 0.9782, 0.7166], ["O", 0.1721, 0.8345, 0.9617], ["N", 0.3699, 0.207, 0.9616], ["O", 0.405, 0.7776, 0.7868], ["O", 0.9691, 0.9655, 0.9641], ["O", 0.2585, 0.9747, 0.8995], ["N", 0.0503, 0.522, 0.6436], ["Ti", 0.1497, 0.8114, 0.9214], ["O", 0.7502, 0.7429, 0.8624], ["Ti", 0.2696, 0.575, 0.7158], ["N", 0.1386, 0.1867, 0.6861], ["Ti", 0.4809, 0.7514, 0.8281], ["O", 0.9897, 0.0294, 0.6369], ["B", 0.8538, 0.8374, 0.6892], ["O", 0.2476, 0.361, 0.856], ["N", 0.8323, 0.9617, 0.6903], ["B", 0.6652, 0.0762, 0.949], ["Ti", 0.3052, 0.3279, 0.9405], ["O", 0.6465, 0.3456, 0.7001], ["N", 0.284, 0.1496, 0.8609], ["O", 0.1356, 0.1001, 0.8171], ["O", 0.9224, 0.9635, 0.8428], ["B", 0.514, 0.2664, 0.9491], ["B", 0.2087, 0.0578, 0.8363], ["O", 0.4167, 0.6166, 0.8567], ["Ti", 0.3183, 0.8784, 0.6663], ["N", 0.318, 0.9985, 0.6957], ["B", 0.9133, 0.5719, 0.9581], ["N", 0.843, 0.648, 0.9628], ["O", 0.1972, 0.9122, 0.7607], ["Ti", 0.188, 0.5326, 0.9393], ["O", 0.1654, 0.5237, 0.863], ["N", 0.2322, 0.6761, 0.6848], ["O", 0.333, 0.5067, 0.9177], ["N", 0.904, 0.3023, 0.6771], ["N", 0.1668, 0.3459, 0.9607], ["O", 0.9132, 0.5338, 0.6861], ["B", 0.7795, 0.865, 0.8472], ["O", 0.7535, 0.2115, 0.796], ["Ti", 0.5812, 0.2076, 0.792], ["Ti", 0.4869, 0.67, 0.6605], ["Ti", 0.7741, 0.5273, 0.7099], ["O", 0.5329, 0.0137, 0.964], ["O", 0.3378, 0.2001, 0.64], ["N", 0.9953, 0.8559, 0.6817]]}, "definitions": "The barrier for holes is the channel's valence edge less the insulator's, and that for electrons is the insulator's conduction edge less the channel's. By our own rule, the glass's valence edge passes over one filled level for every 20 anions, which in oxides usually puts it 0.2 to 0.7 eV under the highest, and with nitrogen can put it further. Its conduction edge passes over up to as many empty levels that are spread over fewer than ten atoms.", "run_times": ["r²SCAN and HSE06 on the channel's crystal (8 atoms): 8 s on 16 vCPUs (Intel Xeon).", "melt, quench and vibrations of the glass with PET-MAD, 6 runs (121 atoms): 1,497 to 3,290 s each on 4 vCPUs (AMD EPYC, Intel Xeon).", "r²SCAN relaxation of the glass in the DFT code, 6 runs (121 atoms): 333 to 640 s each on 16 vCPUs (AMD EPYC, Intel Xeon).", "levels of the glass in the DFT code, once with HSE06 and twice with dielectric-dependent PBE0, 6 runs (121 atoms): 340 to 1,457 s each on 16 vCPUs (AMD EPYC, Intel Xeon).", "melt and quench of the insulator on the channel with PET-MAD, 10 runs (294 atoms): 616 to 1,744 s each on 16 vCPUs (AMD EPYC, Intel Xeon).", "r²SCAN relaxation of the stack in the DFT code, 10 runs (390 atoms): 265 to 1,107 s each on 16 vCPUs (Intel Xeon)."]}